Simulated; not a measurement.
{"formula": "C15H8F2O", "space_group": "Pmn2_1", "property": "electric field gradients and quadrupole couplings", "method": {"name": "r²SCAN+rVV10", "program": "dft", "known_error": "In our tests on 74 crystals, 83 quadrupole couplings of various elements lay typically 10% from the measured ones, and within 25% four times in five, though small ones can be far off."}, "notes": ["The gradients are for atoms at rest. Vzz is the tensor's principal value of largest size. A coupling is the size of eQVzz/h, for the isotope's tabulated quadrupole moment Q (Stone, IAEA, INDC(NDS)-0833, 2021). A site's number counts its element's sites in the structure's order.", "Our tests had no ²H. Where water or a CH₃, NH₃ or NH₄ group turns, a measured coupling is an average, and can be far smaller.", "The remaining notes are on the crystal's structure and ground state.", "In a crystal of molecules, the gap in r²SCAN+rVV10 was typically 35 to 45% narrower than by G₀W₀ in our tests."], "caution": "Some of these results are doubtful; see the notes after them.", "values": {"sites": {"C1": {"Vzz_1e21_V_per_m2": 3.78, "asymmetry": 0.72}, "C2": {"Vzz_1e21_V_per_m2": 3.68, "asymmetry": 0.82}, "C3": {"Vzz_1e21_V_per_m2": 1.8, "asymmetry": 0.82}, "C4": {"Vzz_1e21_V_per_m2": 3.63, "asymmetry": 0.2}, "C5": {"Vzz_1e21_V_per_m2": 3.16, "asymmetry": 0.09}, "C6": {"Vzz_1e21_V_per_m2": 2.22, "asymmetry": 0.31}, "C7": {"Vzz_1e21_V_per_m2": -4.64, "asymmetry": 0.7}, "C8": {"Vzz_1e21_V_per_m2": 2.31, "asymmetry": 0.25}, "H1": {"Vzz_1e21_V_per_m2": 2.8, "asymmetry": 0.07, "isotope": "2H", "quadrupole_coupling_size_MHz": 0.193, "highest_NQR_line_MHz": 0.148}, "H2": {"Vzz_1e21_V_per_m2": 2.9, "asymmetry": 0.06, "isotope": "2H", "quadrupole_coupling_size_MHz": 0.2, "highest_NQR_line_MHz": 0.153}, "H3": {"Vzz_1e21_V_per_m2": 2.94, "asymmetry": 0.06, "isotope": "2H", "quadrupole_coupling_size_MHz": 0.203, "highest_NQR_line_MHz": 0.155}, "H4": {"Vzz_1e21_V_per_m2": 2.89, "asymmetry": 0.07, "isotope": "2H", "quadrupole_coupling_size_MHz": 0.2, "highest_NQR_line_MHz": 0.153}, "O": {"Vzz_1e21_V_per_m2": -14.2, "asymmetry": 0.46, "Vzz_axis": "along a", "isotope": "17O", "quadrupole_coupling_size_MHz": 8.76, "highest_NQR_line_MHz": 2.53}, "F": {"Vzz_1e21_V_per_m2": 27.0, "asymmetry": 0.21}}}, "structure": {"cell": {"a": 24.666, "b": 3.718, "c": 5.974}, "sites": [["C", "2a", 0, 0.1374, 0], ["C", "4b", 0.0278, 0.9868, 0.1842], ["C", "4b", 0.0781, 0.8879, 0.2871], ["C", "4b", 0.0807, 0.7297, 0.4997], ["C", "4b", 0.1262, 0.9531, 0.168], ["C", "4b", 0.1305, 0.6371, 0.5904], ["C", "4b", 0.1769, 0.7031, 0.4668], ["C", "4b", 0.1761, 0.8604, 0.2567], ["H", "4b", 0.0443, 0.6752, 0.5944], ["H", "4b", 0.1236, 0.0764, 0.0041], ["H", "4b", 0.1335, 0.5123, 0.7536], ["H", "4b", 0.2136, 0.9076, 0.1675], ["O", "2a", 0, 0.2857, 0.817], ["F", "4b", 0.2251, 0.6077, 0.5549]], "relaxed_in": "r²SCAN+rVV10", "starting_structure": "a measured one from the Crystallography Open Database"}, "ground_state": {"method": "r²SCAN+rVV10", "program": "dft", "energy_above_hull_meV_per_atom": 326, "magnetic_order": "none"}, "notes_on_the_results": {"notes": ["By Löwdin's projections, O's p orbital along the axis of Vzz holds 1.82 electrons, and the two across it 1.50 each on average. These counts move charge from anions to cations, so they compare only between sites with like neighbours, and to about 0.03 electron. In our tests such counts followed large changes of a gradient, but not always those of about 10%.", "Where the asymmetry is near 1, Vzz's sign and axis say little."]}, "run_times": {"this_property": ["r²SCAN+rVV10 single point with electric field gradients (52 atoms, 80 k-points): 22 s on 16 vCPUs (AMD EPYC).", "r²SCAN+rVV10 single point (52 atoms, 80 k-points): 35 s on 16 vCPUs (AMD EPYC).", "Together these used 15 vCPU-minutes."]}}